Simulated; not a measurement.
{"formula": "Cd2SnCl8", "space_group": "I-42m", "property": "relaxed structure and formation energy", "method": {"name": "r²SCAN+rVV10", "program": "dft", "known_error": "On layered crystals in our tests, it missed measured formation enthalpies by 0.08 eV per atom and volumes by 1.9% on average. Its competing phases and elements may have used any of our builds. Put on one zero, their energies agreed within 0.13 meV per atom in nine of ten, but about one magnetic run in fifty ended in another state."}, "notes": ["The values with spin–orbit coupling rest on a further run, with no atom moved. All the others leave it out.", "The hull is built from a list of measured and predicted phases of these elements, in the same method. Most of those were relaxed by a learned potential and then loosely by DFT, which in a few left the potential's cell as it was.", "A label such as Cl1 counts that element's sites, in the structure's order.", "The formation energy is relative to hcp Cd, grey Sn and Cl₂ molecules.", "Our list of phases has no other structure of this formula, so none was compared.", "The gap of a halide in r²SCAN+rVV10 is typically 25 to 35% too narrow, by our tests."], "caution": "Some of these results are doubtful; see the notes after them.", "structure": {"cell": {"a": 5.626, "c": 20.3}, "sites": [["Cd", "4e", 0, 0, 0.2398], ["Sn", "2a", 0, 0, 0], ["Cl", "8i", 0.2389, 0.2389, 0.0638], ["Cl", "8i", 0.2346, 0.2346, 0.3219]], "relaxed_in": "r²SCAN+rVV10", "before_relaxation": {"source": "a calculated one from the Open Quantum Materials Database", "space_group": "I-42m", "cell": {"a": 6.08, "c": 17.032}, "sites": [["Cd", "4e", 0, 0, 0.2385], ["Sn", "2a", 0, 0, 0], ["Cl", "8i", 0.2309, 0.2309, 0.0704], ["Cl", "8i", 0.2365, 0.2365, 0.3259]]}}, "values": {"formation_energy_eV_per_atom": -1.249, "energy_above_hull_meV_per_atom": 68, "cohesive_energy_eV_per_atom": 2.76, "band_gap_eV": 3.52, "gap_is_direct": true, "least_direct_gap_eV": 3.52, "density_g_per_cm3": 3.24, "volume_Å3_per_atom": 29.21, "magnetic_order": "none", "formation_energy_with_spin_orbit_eV_per_atom": -1.247, "band_gap_with_spin_orbit_eV": 3.49, "least_direct_gap_with_spin_orbit_eV": 3.49, "dimensions_of_bonding": 2, "is_polar": false, "nearest_neighbours_Å": {"Sn–Cl": 2.3, "Cd–Cl": 2.46}, "neighbours": {"Cd": "4 Cl (2 at 2.46 and 2 at 2.50 Å) [CdCl₄ tetrahedron, angles 96 to 119°]", "Sn": "4 Cl at 2.30 Å [SnCl₄ tetrahedron]", "Cl1": "1 Sn at 2.30 Å", "Cl2": "2 Cd at 2.46 and 2.50 Å (108° apart)"}, "lowest_mixture_of_other_formulas": [{"formula": "CdCl2", "space_group": "R-3m", "share_of_atoms": 0.545, "formation_energy_eV_per_atom": -1.429, "structure_is_from": "the Materials Project"}, {"formula": "SnCl4", "space_group": "P2_1/c", "share_of_atoms": 0.455, "formation_energy_eV_per_atom": -1.183, "structure_is_from": "the Materials Project"}], "energy_above_that_mixture_meV_per_atom": 68}, "notes_on_the_results": {"notes": ["DFT reaches this structure both by itself and after a learned potential has taken the relaxation's first steps. No distortion of lower symmetry was looked for, except any that an order of spins or orbitals brings, so the crystal may be unstable against one.", "The crystal's relaxation moved far from the starting structure.", "Through its 4 Cl, Cd shares corners with 4 Cd (Cd–Cl–Cd 108°). Through its 4 Cl, Sn shares no corner.", "The strongest bonds, judged by their lengths, form layers and separate SnCl₄ groups, and the shortest contact between those is Cl–Cl at 3.63 Å.", "No moments survive from a start with parallel spins.", "The band gap is direct, at Γ."]}, "run_times": {"relaxation_and_ground_state": ["The learned potential PET-MAD, first guess at the structure, which DFT may not use (11 atoms): 20 s on 4 vCPUs (AMD EPYC).", "r²SCAN+rVV10 single point, 3 runs (11 atoms): from 11 s (25 k-points) to 25 s (32 k-points, spin-polarised) on 4 vCPUs (Intel Xeon), summing to 56 s.", "r²SCAN+rVV10 relaxation, 4 runs (11 atoms): from 15 s (32 k-points, 2 steps) to 30 s (32 k-points, 9 steps) on 4 vCPUs (Intel Xeon), summing to 95 s.", "r²SCAN+rVV10 relaxation (11 atoms, 147 k-points, 2 steps): 7 s on 16 vCPUs (Intel Xeon).", "r²SCAN+rVV10 single point with band energies (11 atoms, 32 k-points, bands at 49 k-points): 10 s on 16 vCPUs (Intel Xeon).", "r²SCAN+rVV10 single point with band energies (11 atoms, 32 k-points, bands at 3 k-points): 14 s on 4 vCPUs (Intel Xeon).", "r²SCAN+rVV10+SOC single point with band energies (11 atoms, 25 k-points, bands at 10 k-points): 19 s on 16 vCPUs (Intel Xeon).", "Together these used 22 vCPU-minutes."]}}